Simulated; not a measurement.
{"formula": "NaLiHfF6", "space_group": "P-31c", "property": "effective masses", "method": {"name": "r²SCAN without spin–orbit coupling or phonons, as the bare bands' conductivity masses, averaged over each edge's carriers at 300 K", "program": "The DFT code and BoltzTraP2 26.3.1"}, "notes": ["A carrier's mass is the harmonic mean over directions.", "The distance to the next band is the least at one k-point, among the states within 0.1 eV of the edge.", "A density-of-states mass gives the effective density of states at 300 K, and can lie under the conductivity mass where a band isn't parabolic.", "Coordinates of k are in the reciprocal axes of the conventional cell.", "The remaining notes are on the crystal's structure and ground state.", "The gap of a halide in r²SCAN is typically 25 to 35% too narrow, by our tests."], "caution": "Some of these results are doubtful; see the notes after them.", "structure": {"cell": {"a": 5.277, "c": 9.736}, "sites": [["Na", "2b", 0, 0, 0], ["Li", "2c", "1/3", "2/3", 0.25], ["Hf", "2d", "2/3", "1/3", 0.25], ["F", "12i", 0.0035, 0.3597, 0.6383]], "relaxed_in": "r²SCAN", "starting_structure": "a calculated one from the Alexandria database"}, "values": {"electron_mass_mₑ": 7.4, "electron_masses_by_direction_mₑ": {"in the ab plane": 6.8, "along c": 8.9}, "electron_density_of_states_mass_mₑ": 3.9, "effective_density_of_conduction_states_at_300_K_per_cm3": 1.9e+20, "conduction_bottom_at": "Γ", "distance_to_the_next_conduction_band_eV": 0.01, "hole_mass_mₑ": 12, "hole_masses_by_direction_mₑ": {"in the ab plane": 26, "along c": 6.1}, "hole_density_of_states_mass_mₑ": 22, "effective_density_of_valence_states_at_300_K_per_cm3": 2.7e+21, "valence_top_at": "near k = (0.25, 0, 0)", "distance_to_the_next_valence_band_eV": 0.0}, "ground_state": {"method": "r²SCAN", "program": "dft", "energy_above_hull_meV_per_atom": 35, "magnetic_order": "none"}, "notes_on_the_results": {"on_the_method": {"known_error": "We have no test on bands as narrow as its electrons' and holes', whose masses depend strongly on the functional, and whose real carriers often hop as small polarons."}}, "run_times": {"this_property": ["r²SCAN single point with band energies, 3 runs (18 atoms, 48 k-points): from 6 s (bands at 1 k-point) to 18 s (bands at 40 k-points) on 4 vCPUs (AMD EPYC), summing to 35 s.", "r²SCAN single point with band energies, 3 runs (18 atoms, 48 k-points): from 8 s (bands at 187 k-points) to 30 s (bands at 320 k-points) on 16 vCPUs, summing to 66 s.", "BoltzTraP2, band interpolation and Boltzmann transport (18 atoms, 20 bands, 200 irreducible k-points): 14 s on 4 vCPUs (Intel Xeon).", "Together these used 21 vCPU-minutes."]}}